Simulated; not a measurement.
{"formula": "Ti3Rh2Pt", "space_group": "Cmmm", "property": "surface energy and work function", "of": {"face": "(1 1 0)", "terminations": ["half a plane of Rh, with Ti at 0.64 Å and Rh at 1.29 Å beneath it as cut", "half a plane of Rh, with Ti at 0.64 Å and Pt at 1.29 Å beneath it as cut"]}, "method": {"name": "r²SCAN on a slab", "program": "dft", "known_error": "In our r²SCAN tests on four faces of Fe and Ni, work functions were 0.25 to 1.0 eV too low, and Fe's mean surface energy matched measurement; other magnets' are untested."}, "notes": ["The slab was started in the crystal's magnetic order, and no other was tried at the face.", "The surface stress is rough: in our test on one face of a metal, it went from 0.8 to 1.9 N/m with the mesh and the thickness.", "The moments are sizes, for each element's outermost atoms, however deep those lie. Each is within a sphere whose radius is about 0.4 of its atom's shortest bond, so a change in that bond at the face changes the value by that alone.", "The cut leaves half of one plane on each side, and a face that ends in a whole plane can have very different values.", "The cut breaks 25.9 Ti–Rh (2.70 to 2.72 Å), 12.9 Ti–Ti (2.85 to 2.90 Å), 8.6 Rh–Pt (2.88 Å), 8.6 Ti–Pt (2.72 Å) and 4.3 Rh–Rh (2.89 Å) bonds per nm², for the two new faces together.", "The slab's two sides differ, so its energy and stress are their means, and any pair of numbers is in the order of the terminations.", "The slab is bare and stoichiometric. A learned potential (PET-OMat) chose its cut and starting positions, from which r²SCAN relaxed it, with its middle held. A reconstruction may have been missed, and no other thickness was tried.", "The values leave out spin–orbit coupling."], "caution": "The crystal's structure or ground state is in some doubt; see the notes after the results.", "values": {"mean_surface_energy_J_per_m2": 2.34, "work_function_eV": [3.92, 3.93], "mean_tensile_surface_stress_averaged_over_directions_N_per_m": 3.5, "outer_atoms_move_out_from_slab_middle_A": [{"Rh": -0.24}, {"Rh": -0.23}], "moment_within_spheres_of_topmost_atoms_μB": [{"Ti": {"least": 0.01, "greatest": 0.77}}, {"Ti": {"least": 0.09, "greatest": 0.75}}], "their_moment_within_spheres_in_the_crystal_μB": [{"Ti": 0.43}, {"Ti": 0.45}]}, "structure": {"cell": {"a": 4.081, "b": 12.215, "c": 3.601}, "sites": [["Ti", "2a", 0, 0, 0], ["Ti", "4i", 0, 0.3312, 0], ["Rh", "4j", 0, 0.166, 0.5], ["Pt", "2c", 0.5, 0, 0.5]], "relaxed_in": "r²SCAN", "starting_structure": "a calculated one from the Alexandria database", "slab": {"atoms": 36, "thickness_A": 11.6, "surface_cell": {"a": 6.44, "b": 7.2, "gamma": 90.0}}}, "ground_state": {"method": "r²SCAN", "program": "dft", "energy_above_hull_meV_per_atom": 28, "magnetic_order": "antiferromagnetic"}, "notes_on_the_results": {"notes": ["Another cut of this face gives 2.4 J/m², as the mean of its two sides.", "Another cut of this face gives 2.38 J/m².", "The remaining notes are on the crystal's structure and ground state.", "DFT often gives a metal weak moments that the real one lacks, so this one's may not be real."]}, "run_times": {"this_property": ["The learned potential PET-OMat, first guess at the structure, which DFT may not use (12 atoms): 13 s on 4 vCPUs (AMD EPYC).", "The learned potential PET-OMat, screening and relaxations of candidate slabs, 3 runs (at most 96 atoms): from 45 s (1 face) to 3.5 min (13 faces) on 16 vCPUs, summing to 5.0 min.", "r²SCAN relaxation in a fixed cell, 5 runs (spin-polarised, cell with vacuum): from 3.2 min (24 atoms, 45 k-points, 7 steps) to 14 min (36 atoms, 30 k-points, 11 steps) on 16 vCPUs (Intel Xeon), summing to 46 min.", "r²SCAN single point, 8 runs (spin-polarised): from 81 s (12 atoms, 1,232 k-points) to 11 min (36 atoms, 72 k-points, cell with vacuum) on 16 vCPUs (Intel Xeon), summing to 42 min.", "Together these used 25 vCPU-hours.", "These runs were for 5 cuts of its faces together."]}}